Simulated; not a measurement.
{"formula": "Rb2Y2Te3Se", "space_group": "P3m1", "property": "refractive index and optical absorption", "method": {"name": "r²SCAN+rVV10 by independent particles, moved to HSE06's gap, without excitons, local fields, phonons or spin–orbit coupling", "program": "dft", "known_error": "In our tests on 54 crystals with direct gaps over 1.2 eV, it missed the refractive index measured below the gap by 3% on average, while Abbe numbers were about a quarter too high, and absorption near the edge was often only half the measured."}, "notes": ["If p, d or f levels of Te form a band edge, spin–orbit coupling mixes them, which can brighten a weak or forbidden transition, though not one that parity forbids, and can shrink the spread between polarisations.", "The onsets share the error of HSE06's gap. In our tests on 150 semiconductors to which it gave 1 to 4 eV, HSE06 missed the measured gap by 0.3 eV on average, and was up to about 1 eV too narrow in ionic ones.", "The remaining notes are on the crystal's structure and ground state.", "The gap in r²SCAN+rVV10 is typically 20 to 30% too narrow, by our tests.", "With spin–orbit coupling a gap in r²SCAN+rVV10 is usually too narrow, so it needn't be nearer the real one than the gap without."], "caution": "Some of these results are doubtful; see the notes after them.", "values": {"refractive_index_at_long_wavelengths": 2.42, "electronic_permittivity": 5.84, "refractive_index_at_589_nm": 2.67, "refractive_index_at_589_nm_by_polarisation": {"across c": 2.74, "along c": 2.52}, "birefringence_at_long_wavelengths": 0.121, "birefringence_at_589_nm": 0.217, "abbe_number": null, "onset_of_direct_absorption_at_1_per_μm_eV": 2.89, "onset_above_band_gap_eV": 0.97, "onset_of_direct_absorption_at_10_per_μm_eV": 2.97, "direct_absorption_at_589_nm_per_μm": 0, "efficiency_of_an_ideal_solar_cell_0.5_μm_thick_by_direct_absorption_percent": 3.7}, "structure": {"cell": {"a": 4.403, "c": 16.685}, "sites": [["Rb", "1a", 0, 0, 0], ["Rb", "1b", "1/3", "2/3", 0.4863], ["Y", "1c", "2/3", "1/3", 0.2286], ["Y", "1c", "2/3", "1/3", 0.7432], ["Te", "1a", 0, 0, 0.334], ["Te", "1a", 0, 0, 0.6388], ["Te", "1b", "1/3", "2/3", 0.8476], ["Se", "1b", "1/3", "2/3", 0.141]], "relaxed_in": "r²SCAN+rVV10", "starting_structure": "a calculated one from the Open Quantum Materials Database"}, "ground_state": {"method": "r²SCAN+rVV10", "program": "dft", "energy_above_hull_meV_per_atom": 14, "magnetic_order": "none"}, "notes_on_the_results": {"notes": ["Every transition is moved up by 0.43 eV, which makes the least direct gap 2.82 eV, as in HSE06. The band gap in HSE06 is 1.92 eV, and without phonons nothing is absorbed between the two.", "The transition across r²SCAN+rVV10's least direct gap, at Γ, is weak: its Kane energy 2|p|²/m is 0.23 eV, as a mean over polarisations (0.35 across c and 0.00 along c). That is summed over the 2 transitions within about 0.03 eV of the lowest. The first transition at that point whose mean Kane energy is 1 eV or more lies 0.20 eV higher.", "Some polarisation reaches 1 per μm at 2.88 eV, and at 3.01 eV all of them do, a spread of 0.13 eV. By axis, it is first reached at 2.88 eV across c and 3.01 eV along c.", "Up to 10 eV, the mean ε₂, smoothed by 0.1 eV, has peaks of 8.6 at 3.4 eV, 8.1 at 5.5 eV and 8.2 at 6.2 eV.", "The mean index rises by 0.2886 from 656 to 486 nm, for an Abbe number of 5.8, which doesn't count, since with phonons the crystal would absorb some of that light across its indirect gap.", "Sunlight (AM1.5G) offers 16.5 mA/cm² above the band gap of 1.92 eV, of which a film 500 nm thick on a mirror, with no reflection at its front, absorbs 2.6 by direct transitions. With only the radiative loss of a perfect absorber with that gap, a film's efficiency would be 3.7%. With so indirect a gap a real film also absorbs with a phonon's help, as silicon does, and could be far more efficient.", "Spin–orbit coupling, which is left out, narrows the least direct gap by 0.32 eV, and may move the onsets by as much. A solar cell's efficiency could be far from this one."]}, "run_times": {"this_property": ["HSE06 single point with band energies (8 atoms, 36 k-points, bands at 3 k-points): 33 s on 16 vCPUs (Intel Xeon).", "r²SCAN+rVV10 single point with independent-particle optics (8 atoms, 98 k-points, 111 bands, k·p interpolation between the k-points): 63 s on 4 vCPUs (Intel Xeon).", "r²SCAN+rVV10 single point with independent-particle optics (8 atoms, 98 k-points, 1 k-point for the optics, 27 empty bands): 42 s on 4 vCPUs (Intel Xeon).", "Together these used 16 vCPU-minutes."]}}